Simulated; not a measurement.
{"formula": "Cs3(O2)2", "space_group": "Fdd2", "property": "effective masses", "method": {"name": "r²SCAN+rVV10 without spin–orbit coupling or phonons, as the bare bands' conductivity masses, averaged over each edge's carriers at 300 K", "program": "The DFT code and BoltzTraP2 26.3.1", "known_error": "Our tests don't cover masses that fail their checks, or that are from a gap under 0.1 eV."}, "notes": ["The remaining notes are on the crystal's structure and ground state.", "r²SCAN+rVV10 can choose the wrong magnetic order, or give one to a crystal that really has none."], "caution": "Some of these results are doubtful; see the notes after them.", "values": {"electron_mass_mₑ": null, "hole_mass_mₑ": null}, "structure": {"cell": {"a": 14.66, "b": 16.49, "c": 5.439}, "sites": [["Cs", "8a", 0, 0, 0], ["Cs", "16b", 0.007, 0.1606, 0.4765], ["O", "16b", 0.1011, 0.184, 0.9612], ["O", "16b", 0.105, 0.4861, 0.0432]], "relaxed_in": "r²SCAN+rVV10", "starting_structure": "a calculated one, made by putting other elements into a structure from the Materials Project or the Crystallography Open Database and relaxing it with the learned potential PET-OMat"}, "ground_state": {"method": "r²SCAN+rVV10", "program": "dft", "energy_above_hull_meV_per_atom": 2, "magnetic_order": "ferromagnetic", "kind_of_order_is_decided_in_this_method": false}, "notes_on_the_results": {"notes": ["Carrier masses, by BoltzTraP2 on the DFT code's bands in r²SCAN+rVV10 without spin–orbit coupling, whose gap is 0.07 eV. They are averaged over the carriers in all of a band edge's valleys at 300 K, with one relaxation time. Below, k is in the reciprocal axes of the conventional cell. The figures in these notes are only a guide, and aren't given as values.", "Electrons, whose edge lies at Γ: 1.02 mₑ along a, 2.47 along b and 4.35 along c, with a harmonic mean of 1.85. Their density-of-states mass, that of one band with both spins which would hold as many carriers as all their valleys do, is 1.22 mₑ. At the edge's own wavevector, the next band of its spin lies 0.34 eV higher. Among the states within 0.1 eV of the edge, that vertical distance falls to about 0.17 eV. The other spin's edge lies about 3.23 eV higher.", "Holes, whose edge lies at a point near k = (0, 0, 0.49): 6.64 mₑ along c, 10.3 along b and 13.4 along a, with a harmonic mean of 9.30. Their density-of-states mass, that of one band with both spins which would hold as many carriers as all their valleys do, is 6.12 mₑ. At the edge's own wavevector, the next band of its spin lies 0.18 eV lower. Among the states within 0.1 eV of the edge, that vertical distance falls to zero. The other spin's edge lies about 0.31 eV lower.", "With a gap under 0.1 eV the masses are unsure, since a slight error in the levels could close it, or change a light mass greatly.", "The remaining notes are on the crystal's structure and ground state.", "The magnetic order is undecided, since the lowest states are too close to rank with confidence.", "The gap depends on the order: in r²SCAN+rVV10 and on the same k-points, another state, with opposed spins and no net moment, has a gap of 0.27 eV.", "In r²SCAN+rVV10, a gap as narrow as this crystal's is often half the real one, or less."]}, "run_times": {"this_property": ["r²SCAN+rVV10 single point with band energies, 6 runs (14 atoms, 360 k-points, spin-polarised): from 30 s (bands at 1 k-point) to 81 s (bands at 320 k-points) on 16 vCPUs (AMD EPYC), summing to 5.5 min.", "BoltzTraP2, band interpolation and Boltzmann transport (14 atoms, 12 bands, 355 irreducible k-points): 6 s on 4 vCPUs (Intel Xeon).", "Together these used 88 vCPU-minutes."]}}